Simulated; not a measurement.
{"formula": "CuNi6S8", "space_group": "R-3", "property": "magnetic ground state among collinear orders", "method": {"name": "r²SCAN", "program": "dft", "known_error": "On metals of V to Ni other than oxides and halides in our tests, it told rightly whether a magnet has a net moment or is an antiferromagnet in 82 of 96, made strong magnets' net moments 14% too large on average, and gave moments to 13 of 22 that have no magnetic order. Its competing phases and elements may have used any of our builds. Put on one zero, their energies agreed within 0.13 meV per atom in nine of ten, but about one magnetic run in fifty ended in another state."}, "notes": ["The moments are spins alone, and a site's is that within a sphere whose radius is about 0.4 of its atom's shortest bond.", "A label such as S1 counts that element's sites, in the structure's order.", "The polarisation is averaged over about 0.1 eV.", "Moments that are too large can reverse the polarisation's sign, as they do in iron.", "In our tests r²SCAN made most magnetic metals' net moments too large, a few by over half. A weak moment can be several times too large, and even a large one may not be real.", "Without a U, r²SCAN can turn an insulating sulfide or selenide with moments into a metal, as r²SCAN did GaV₄S₈ in our tests, though most such metals had no gap in HSE06 either."], "caution": "Some of these results are doubtful; see the notes after them.", "values": {"magnetic_order": "ferromagnetic", "kind_of_order_is_decided_in_this_method": true, "net_moment_μB_per_formula_unit": 2.45, "magnetisation_T": 0.12, "site_moments_μB": {"Ni": 0.32, "S1": 0.05, "S2": 0.04}, "spin_polarisation_at_fermi_level_percent": 32, "list_of_orders": [{"order": "parallel spins", "energy_meV_per_magnetic_atom": 0}, {"order": "spins opposed in none of the Ni–Ni pairs at 2.79 Å, all at 2.92 Å and none at 4.16 Å", "energy_meV_per_magnetic_atom": 5.4}, {"order": "spins opposed in none of the Ni–Ni pairs at 2.79 Å, all at 2.92 Å and 1/4 at 4.16 Å (0.3 μB on only 5/6 of the Ni)", "energy_meV_per_magnetic_atom": 9.5}, {"order": "spins opposed in all of the Ni–Ni pairs at 2.79 Å, none at 2.92 Å and all at 4.16 Å", "energy_meV_per_magnetic_atom": 12.0}]}, "structure": {"cell": {"a": 9.161, "c": 9.783}, "sites": [["Cu", "3a", 0, 0, 0], ["Ni", "18f", 0.0209, 0.1886, 0.3767], ["S", "6c", 0, 0, 0.2217], ["S", "18f", 0.0404, 0.4104, 0.2526]], "relaxed_in": "r²SCAN", "starting_structure": "a calculated one from the Alexandria database"}, "ground_state": {"method": "r²SCAN", "program": "dft", "energy_above_hull_meV_per_atom": 108}, "notes_on_the_results": {"notes": ["By their coarse meshes of k-points, the list's energies can be several meV off.", "DFT often gives a metal weak moments that the real one lacks, so this one's may not be real.", "This is the lowest state found from eight collinear starts. The list's distances and energies, per Ni, are from rougher runs with fewer k-points, on the structure relaxed from parallel spins. With the two compared states relaxed and with the full k-points, the best other state lies 5.1 meV per Ni higher. The list leaves out the state without moments, which lies at +15.1."]}}